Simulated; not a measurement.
{"material": "amorphous Hf₈₅Zr₁₅ oxide", "family": "amorphous high-κ oxides", "design": {"base": "Hf", "second": "Zr", "second_percent": 15, "third": null, "third_percent": 0, "fourth": null, "fourth_percent": 0, "nitrogen": 0}, "nominal_atomic_percent": {"Hf": 28.33, "O": 66.67, "Zr": 5.0}, "method": "The learned potential PET-MAD-S 1.6 cooled 6 melts of about 99 atoms (starting temperature 4200 to 4400 K) at 93 to 97 K/ps, with its pressure corrected to DFT's, to 45% of their starting temperature, and then to 300 K in a few ps. r²SCAN+rVV10 then relaxed each glass's atoms and volume at 0 K. Springs kept the hot anions from pairing. So fast a quench leaves more disorder than a real glass has, and the composition may really crystallise or unmix. VASP then calculated the cells in r²SCAN+rVV10 at one k-point, without spin. A cell counts as relaxed if no force is over 0.15 eV/Å. A learned potential proposes how the ions follow a strain or a field, and directions in which it slides are pinned. That can leave one cell's modulus a fifth too high. The moduli are Voigt's averages, an upper bound. Neighbours are counted within 1.32 times the cation's usual distance to its three nearest anions, and their means are over the cations. The mean bond length averages each kind of bond's median. The formation energy is from the elements' crystals and molecules, whose runs had their own cutoff and k-meshes, with no correction. The electrons' responses are plain r²SCAN's. The spectrum is of independent electrons on a finer mesh, with the empty bands raised by HSE06's shift. Tauc's line is fitted where α is 30,000 to 200,000 per cm, and no gap is given where it ends well below the cells' lowest transitions. The index is at 633 nm, from ε∞ in a finite field, with that spectrum's dispersion.", "check_against_measurements": {"summary": "Against measurements on dense films and bulk glasses of oxides and oxynitrides, this method's mean error, and its root-mean-square error in a change, were: density 1% low and 5% (45 cases); Young's modulus 18% low and 21% (29 cases); index 1% high and 3% (34 cases); dielectric constant κ 3% low and 37% (76 cases); Tauc gap 13% low and 23% (31 cases, and 1 with no value). Over amorphous materials of all sorts, they were 1% high and 2% for 50 bond lengths, and 1% high and 13% for 53 coordination numbers. No formation energy or thermal conductivity was compared.", "properties": {"density": {"bar": "met", "least_change_taken_as_resolved": "12%"}, "Young's modulus": {"bar": "missed, with an error in a change of 21% (23% among films), against a bar of 11% and 64% for predicting no change", "least_change_taken_as_resolved": "26%"}, "refractive index": {"bar": "missed, with an error in a change of 4.1% among films, against a bar of 3.5% and 19% for predicting no change", "least_change_taken_as_resolved": "7%"}, "dielectric constant κ": {"bar": "missed, with an error in a change of 37% (45% among films), against a bar of 15% and 90% for predicting no change", "least_change_taken_as_resolved": "57%"}, "Tauc gap": {"bar": "missed, with an error in a change of 23%, against a bar of 9% and 39% for predicting no change", "least_change_taken_as_resolved": "26%"}, "mean bond length": {"bar": "missed, with an error in a change of 2.7% among films, against a bar of 2% and 22% for predicting no change", "least_change_taken_as_resolved": "4%"}, "mean coordination number": {"bar": "missed, with an error in a change of 13% (15% among films), against a bar of 10% and 69% for predicting no change", "least_change_taken_as_resolved": "17%"}}}, "density_g_per_cm3": {"mean": 8.952, "standard_error": 0.1, "cells": 6}, "youngs_modulus_gpa": {"mean": 156.21, "standard_error": 3.067, "cells": 6}, "refractive_index": {"mean": 2.108, "standard_error": 0.011, "cells": 4}, "static_dielectric_constant": {"mean": 19.586, "standard_error": 1.315, "cells": 4}, "tauc_gap_ev": {"mean": 5.323, "standard_error": 0.058, "cells": 4}, "mean_coordination": {"mean": 6.561, "standard_error": 0.076, "cells": 6}, "mean_bond_length_angstrom": {"mean": 2.114, "standard_error": 0.003, "cells": 6}, "formation_energy_ev_per_atom": {"mean": -3.721, "standard_error": 0.007, "cells": 6}, "reuss_lower_bound_on_youngs_modulus_gpa": 141.139, "neighbours": {"Hf": {"O": {"number": 6.548, "median_distance_angstrom": 2.109}}, "O": {"Hf": {"number": 2.778, "median_distance_angstrom": 2.109}, "Zr": {"number": 0.503, "median_distance_angstrom": 2.137}}, "Zr": {"O": {"number": 6.633, "median_distance_angstrom": 2.137}}}, "spectrum": {"note": "Near and below the gap it includes the defect states that so fast a quench leaves.", "photon_energy_ev": [4.3, 4.8, 5.3, 5.8, 6.3, 6.8, 7.3, 7.8, 8.3], "epsilon_2": [0.0, 0.002, 0.04, 0.342, 1.265, 2.654, 4.13, 5.086, 5.557]}, "notes_on_the_results": {"remarks": ["HSE06's highest filled and lowest empty levels at Γ, which may be a defect's, lie 5.06, 4.92, 5.07, 5.34 eV apart in the cells. It puts the six levels on each side of the gap 1.12 eV further apart, on average, than r²SCAN does.", "Tauc's line is fitted to the cells' mean r²SCAN spectrum of independent electrons, raised by that much, where α is 30,000 to 200,000 cm⁻¹. α first reaches 10,000 cm⁻¹ at 5.50 eV and 100,000 cm⁻¹ at 6.15 eV.", "The cells' own indices are 2.083, 2.125, 2.094, 2.130, and those cells' mean density is 8.833 g/cm³."]}, "run_times": ["melt and quench on the learned potential PET-MAD-S 1.6 (with VASP's single points, to correct its pressure), 6 runs (99 atoms): 6,443 to 7,162 s each on 4 vCPUs (AMD EPYC).", "r²SCAN+rVV10 relaxation in VASP, 6 runs (99 atoms): 318 to 1,533 s each on 16 vCPUs (AMD EPYC).", "r²SCAN response to a field in VASP, 4 runs (99 atoms): 1,031 to 1,986 s each on 16 vCPUs (AMD EPYC, Intel Xeon).", "r²SCAN+rVV10 force constants in VASP, 4 runs (99 atoms): 448 to 720 s each on 16 vCPUs (AMD EPYC).", "r²SCAN+rVV10 elastic constants in VASP, 6 runs (99 atoms): 790 to 2,136 s each on 16 vCPUs (AMD EPYC, Intel Xeon).", "HSE06 levels in VASP, 4 runs (99 atoms): 185 to 376 s each on 16 vCPUs (AMD EPYC).", "r²SCAN optical spectrum in VASP, 4 runs (99 atoms): 508 to 1,411 s each on 16 vCPUs (AMD EPYC)."]}